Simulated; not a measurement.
{"title": "SiH₄(g) → SiH₃* + H*, at the two atoms of one dimer (bare As and bare As) on GaAs(001)-c(4×4)β", "sort": "dissociative adsorption", "process": "epitaxy on GaAs from the vapour, or its doping, pretreatment or contamination", "equation": "SiH₄(g) → SiH₃* + H*", "surface": "GaAs(001)-c(4×4)β: blocks of three As dimers on a whole layer of As. It is clean. The site is the two atoms of one dimer (As and As), which are bare. That dimer is the middle one of its block. In the equation, * marks a group on the surface.", "molecules": ["silane"], "series": [{"series": "dissociative adsorption, as the reaction changes (crystal: GaAs; face: (001)-c(4×4)β; cover of the other sites: none; at the two atoms of one dimer (bare As and bare As))", "what_changes": "the reaction", "here": "SiH₄(g) → SiH₃* + H*"}, {"series": "dissociative adsorption, as the crystal changes (reaction: SiH₄(g) → SiH₃* + H*; face: (001)-c(4×4)β; cover of the other sites: none; at the two atoms of one dimer (bare As and bare As))", "what_changes": "the crystal", "here": "GaAs"}, {"series": "dissociative adsorption, as the face changes (reaction: SiH₄(g) → SiH₃* + H*; crystal: GaAs; cover of the other sites: none)", "what_changes": "the face", "here": "(001)-c(4×4)β, at the two atoms of one dimer (bare As and bare As)"}], "method": {"slab": "The slab has 8 atomic layers, and was built at the bulk's r²SCAN+rVV10 lattice constants. Its lowest two layers are held, as is the underside's ending of H on three dangling bonds in four. The top's reconstruction and cover were chosen, and weren't tested against others. For this record DFT relaxed all but the 28 held atoms of the slab's 74 (Ga₂₄As₃₈H₁₂), in a periodic cell of 11.30 by 11.30 Å at 90° (1.28 nm²) that is 27.5 Å high.", "dft": "Plane-wave PAW DFT in our DFT code, with a cutoff of 510 eV (around which the plane waves fade out), a 2×2 mesh of k-points shifted from Γ by 0.5 and 0.5 of a step, Gaussian smearing of 0.02 eV and a dipole correction. Each gas is one molecule in a box, at the same cutoff. Structures were converged on r²SCAN+rVV10's own forces, to 0.03 eV/Å unless a doubt says otherwise, by our optimiser, in which a learned potential only chooses the next point. Each energy is then a single point with a search for lower electronic states, magnetic ones included. The values in HSE06-D3(BJ), rev-vdW-DF2 and RPBE are such single points on r²SCAN+rVV10's structures, and not those methods' own minima or saddles. RPBE has no dispersion term, so can put a state that dispersion binds, as it does a large adsorbed molecule, far too high.", "search": "Paths were searched with the potential PET-MAD (PET-MAD-S 1.6, learned from r²SCAN without spin), with D3(BJ) added. From 2 choices of reacting atoms it relaxed 103 poses with the bonds half made, tried to climb from 9 of them to saddles, and drove the bonds from 10 other starts, and found 15 paths, repeats included. 3 of the lowest paths were then tried in DFT. The record gives one that runs downhill from the gas if there is one, and otherwise the lowest, preferring those without side reactions. Each saddle has a negative curvature in DFT, and was followed down on both sides. A lower path, or another reaction altogether, may exist. Any barrier between the gas and the path's start wasn't searched for in DFT.", "zero_point_terms": "They are harmonic, from the vibrations of 11 atoms at and around the reacting bonds, with all the others held. Each is for r²SCAN+rVV10's own states, and needn't suit a method whose value is between others.", "warnings": "The optimiser's points go through the program's interface for dynamics, which can warn of a trajectory's energy whenever the search jumps to an unrelated structure. A real change of electronic state at a given structure shows against its single point, and is then listed as a doubt."}, "known_errors": ["This sort of step missed our check against measurements. Against 3 measured activation energies of hydrides' and HCl's sticking on Si(001) and Ge(001), with zero-point terms added and the lowest of our mechanisms for each, r²SCAN+rVV10 was off by 0.33 eV on average (98% of their mean size), and too low in each. On the same structures the error was 0.26 eV (77%) in HSE06-D3(BJ), 0.21 eV (62%) in rev-vdW-DF2, 0.19 eV (57%) in RPBE. An apparent activation energy of sticking is only a rough measure of the saddle's energy from the gas.", "In 94 random steps of this kind, a second search with two to four times the tries found a path more than 0.1 eV lower, or one with no barrier, in 6, where barriers averaged 1.0 eV. Six slower ones hadn't ended, and neither search can find a mechanism that wasn't among its routes.", "On our structures, mostly of non-metals, VASP's single points repeated 133 of r²SCAN+rVV10's barriers to 0.008 eV on average (1% of their mean size), and 159 reaction energies to 0.012 eV (1%). A finer k-mesh moved such values by under 0.01 eV on average (under 1%), and by 0.17 eV at most.", "Energies are electronic ones, extrapolated to no smearing, with no zero-point, thermal or entropy terms and no spin–orbit coupling. They hold for this slab and coverage, and the slab's size wasn't varied for this case."], "doubts": ["Some of these results are doubtful; see the notes after them."], "reacting_bonds": {"site_and_mechanism": "SiH₃ goes to a surface As atom and H to the other", "bonds_to_form": ["Si75–As4", "H76–As6"], "bonds_to_break": ["Si75–H76"], "bonds_free_to_break_or_stay": ["As4–As6"]}, "outcome": "One saddle was found on the path.", "values": [{"quantity": "barrier", "definition": "The energy of the saddle less that of the adsorbed complex. The path itself starts 0.10 eV above the latter, and no barrier between those two was calculated.", "eV": {"r²SCAN+rVV10": 1.63, "HSE06-D3(BJ)": 1.64, "rev-vdW-DF2": 1.61, "RPBE": 1.6}, "agreement": "The slab's 3 methods with dispersion span 0.03 eV, or 2% of r²SCAN+rVV10's value.", "zero_point_term_to_add_eV": {"r²SCAN+rVV10": -0.07}}, {"quantity": "saddle's energy from the gas", "definition": "The energy of the saddle less that of the reactants apart. It's negative where the saddle lies below the gas's level.", "eV": {"r²SCAN+rVV10": 1.38, "HSE06-D3(BJ)": 1.26, "rev-vdW-DF2": 1.39, "RPBE": 1.79}, "agreement": "The slab's 3 methods with dispersion agree on the sign, and span 0.13 eV, or 9% of r²SCAN+rVV10's value. RPBE, without dispersion, has the same sign as r²SCAN+rVV10.", "zero_point_term_to_add_eV": {"r²SCAN+rVV10": -0.04}}, {"quantity": "reverse barrier", "definition": "The energy of the saddle less that of the path's end.", "eV": {"r²SCAN+rVV10": 0.72, "HSE06-D3(BJ)": 0.76, "rev-vdW-DF2": 0.67, "RPBE": 0.59}, "agreement": "The slab's 3 methods with dispersion span 0.09 eV, or 12% of r²SCAN+rVV10's value.", "zero_point_term_to_add_eV": {"r²SCAN+rVV10": -0.06}}, {"quantity": "largest rise", "definition": "Each method's own largest rise from one state to a later one, between the reactants and the products, among the states that it calculated. In r²SCAN+rVV10 it's from the adsorbed complex to the saddle.", "eV": {"r²SCAN+rVV10": 1.63, "HSE06-D3(BJ)": 1.64, "rev-vdW-DF2": 1.61, "RPBE": 1.79}, "agreement": "The slab's 3 methods with dispersion span 0.03 eV, or 2% of r²SCAN+rVV10's value.", "zero_point_term_to_add_eV": {"r²SCAN+rVV10": -0.07}}, {"quantity": "adsorption energy", "definition": "The energy of the adsorbed complex less that of the reactants apart. It's negative where the gas binds, before it reacts. Only places near the reacting sites were searched.", "eV": {"r²SCAN+rVV10": -0.25, "HSE06-D3(BJ)": -0.38, "rev-vdW-DF2": -0.22, "RPBE": 0.19}, "agreement": "The slab's 3 methods with dispersion agree on the sign, and span 0.16 eV, or 64% of r²SCAN+rVV10's value. RPBE, without dispersion, has the opposite sign to r²SCAN+rVV10.", "zero_point_term_to_add_eV": {"r²SCAN+rVV10": 0.03}}, {"quantity": "reaction energy", "definition": "The energy of the path's end less that of the reactants apart. It's negative where the step releases energy. The product is the minimum in which this path ends, and may not be the lowest.", "eV": {"r²SCAN+rVV10": 0.67, "HSE06-D3(BJ)": 0.49, "rev-vdW-DF2": 0.72, "RPBE": 1.2}, "agreement": "The slab's 3 methods with dispersion agree on the sign, and span 0.23 eV, or 34% of r²SCAN+rVV10's value. RPBE, without dispersion, has the same sign as r²SCAN+rVV10.", "zero_point_term_to_add_eV": {"r²SCAN+rVV10": 0.03}}, {"quantity": "reaction energy to the lowest product found", "definition": "The same equation's energy, to the lowest product of a separate search over sites and conformers, which was built by rule and relaxed by DFT. No path to that product was calculated. This case's series take this value. Its route or site, before it relaxed: SiH₃ goes to a surface As atom and H to the other. In it As4 is bonded to H76, As11 and As10; As6 is bonded to Si75, As12 and As14; Si75 is bonded to H79, H77, H78 and As6; H76 is bonded to As4.", "eV": {"r²SCAN+rVV10": -0.34, "HSE06-D3(BJ)": -0.55, "rev-vdW-DF2": -0.17, "RPBE": 0.32}, "agreement": "The slab's 3 methods with dispersion agree on the sign, and span 0.38 eV, or 112% of r²SCAN+rVV10's value. RPBE, without dispersion, has the opposite sign to r²SCAN+rVV10."}], "rate_constants": {"about": "log₁₀ of rates in s⁻¹ over one saddle at one site, by harmonic transition-state theory. Each takes its method's energies, and r²SCAN+rVV10's quantum vibrations of the atoms that the zero-point terms cover, with those under 50 cm⁻¹ raised to that. The spread is that of the methods with dispersion. It isn't the whole error, since tunnelling, other paths, anharmonic motion and the other atoms' entropy are left out. None is given where a barrier is too low for the theory, or from a molecule that the method binds by under 3kT. They haven't been checked against measurements, and aren't rates of growth or etching.", "tables": [{"of": "From the gas over the saddle. It's for a free site and an ideal gas at 1 Torr, and holds while adsorbed molecules mostly desorb again. None is given where they would mostly fill the site.", "rates": [{"celsius": 400, "log10_per_second": {"r²SCAN+rVV10": -7.4, "HSE06-D3(BJ)": -6.4, "rev-vdW-DF2": -7.4, "RPBE": -10.4}, "spread_in_decades": 1.0}, {"celsius": 550, "log10_per_second": {"r²SCAN+rVV10": -5.4, "HSE06-D3(BJ)": -4.6, "rev-vdW-DF2": -5.4, "RPBE": -7.8}, "spread_in_decades": 0.8}, {"celsius": 700, "log10_per_second": {"r²SCAN+rVV10": -4.0, "HSE06-D3(BJ)": -3.3, "rev-vdW-DF2": -4.0, "RPBE": -6.1}, "spread_in_decades": 0.7}]}, {"of": "From the adsorbed complex over the saddle. The molecule can desorb instead, so this doesn't rank gases by how readily they react.", "rates": [{"celsius": 400, "log10_per_second": {"r²SCAN+rVV10": -0.1, "HSE06-D3(BJ)": -0.2, "rev-vdW-DF2": 0.0, "RPBE": null}, "spread_in_decades": 0.2}, {"celsius": 550, "log10_per_second": {"r²SCAN+rVV10": null, "HSE06-D3(BJ)": 2.0, "rev-vdW-DF2": null, "RPBE": null}}, {"celsius": 700, "log10_per_second": {"r²SCAN+rVV10": null, "HSE06-D3(BJ)": 3.5, "rev-vdW-DF2": null, "RPBE": null}}]}, {"of": "Backwards from the path's end over the saddle.", "rates": [{"celsius": 400, "log10_per_second": {"r²SCAN+rVV10": 7.2, "HSE06-D3(BJ)": 6.8, "rev-vdW-DF2": 7.5, "RPBE": 8.2}, "spread_in_decades": 0.7}, {"celsius": 550, "log10_per_second": {"r²SCAN+rVV10": 8.1, "HSE06-D3(BJ)": 7.8, "rev-vdW-DF2": 8.4, "RPBE": 8.9}, "spread_in_decades": 0.6}, {"celsius": 700, "log10_per_second": {"r²SCAN+rVV10": 8.7, "HSE06-D3(BJ)": 8.5, "rev-vdW-DF2": 9.0, "RPBE": 9.4}, "spread_in_decades": 0.5}]}]}, "states": {"about": "All of these are r²SCAN+rVV10's, unless a key names another method. An atom's number is its place in the cell, and a bonded neighbour is any atom within about 1.3 times the sum of the covalent radii, which at a saddle can be a mere contact. Energies count from the surface before the step, with any arriving gas far away. An imaginary wavenumber is from DFT's curvature along a direction that the optimiser's model gave, so its size is a lower limit. Stiff vibrations are the harmonic ones above 1300 cm⁻¹, of the atoms around the reacting bonds alone. Bader's charges are left out where their basins were doubtful, and on a slab with covalent bonds between like atoms, where their signs can mislead. Löwdin's are on another scale, and are too positive by the electrons that their orbitals miss, as their mean shows. A slab's gap and edges are those of the whole thin slab at its k-points, surface states and underside included, so they aren't the material's own. Those points omit Γ, so they can overstate even the slab's gap, and serve only to compare states. Where a molecule has no bound empty level, its LUMO is a state of its box. The dipole is the whole cell's, and is positive where its positive end is on top.", "in_order": [{"state": "the surface before the step", "is": "a minimum", "lengths_Å": {"As4–As6": 2.57}, "bonded_neighbours_Å": {"As4": "As10 2.50, As11 2.50, As6 2.57", "As6": "As12 2.50, As14 2.50, As4 2.57"}, "loewdin_charges_e": {"As4": 0.08, "As6": 0.08, "mean of all atoms": 0.03}, "gap_eV": {"r²SCAN+rVV10": 1.23, "HSE06-D3(BJ)": 1.66}, "band_edges_from_the_vacuum_eV": {"r²SCAN+rVV10": {"highest_filled": -5.29, "lowest_empty": -4.06}, "HSE06-D3(BJ)": {"highest_filled": -5.51, "lowest_empty": -3.84}}, "dipole_e_Å": -0.42}, {"state": "the arriving gas", "is": "a molecule of SiH₄", "lengths_Å": {"Si75–H76": 1.48}, "stiff_vibrations_per_cm": [2237, 2242, 2243, 2244], "bonded_neighbours_Å": {"Si75": "H78 1.48, H77 1.48, H76 1.48, H79 1.48", "H76": "Si75 1.48"}, "loewdin_charges_e": {"Si75": 0.56, "H76": -0.08, "mean of all atoms": 0.05}, "homo_lumo_gap_eV": {"r²SCAN+rVV10": 8.81, "HSE06-D3(BJ)": 9.0}}, {"state": "the adsorbed complex", "is": "a minimum off the path, the lowest that was found with the gas whole, which may lie at another site", "energy_eV": -0.25, "lengths_Å": {"Si75–H76": 1.48, "Si75–As8": 3.69, "Si75–As6": 3.72}, "stiff_vibrations_per_cm": [2213, 2219, 2223, 2235], "bonded_neighbours_Å": {"As6": "As14 2.50, As12 2.50, As4 2.56", "As8": "Ga17 2.45, Ga16 2.45, As2 2.48", "Si75": "H78 1.48, H79 1.48, H76 1.48, H77 1.48", "H76": "Si75 1.48"}, "loewdin_charges_e": {"As6": 0.08, "As8": -0.09, "Si75": 0.52, "H76": -0.08, "mean of all atoms": 0.03}, "gap_eV": {"r²SCAN+rVV10": 1.22, "HSE06-D3(BJ)": 1.66}, "dipole_e_Å": -0.41}, {"state": "the path's start", "is": "a minimum", "energy_eV": -0.15, "lengths_Å": {"Si75–As4": 3.73, "H76–As6": 3.37, "Si75–H76": 1.49, "As4–As6": 2.57}}, {"state": "the saddle", "is": "a saddle", "energy_eV": 1.38, "lengths_Å": {"Si75–As4": 2.47, "H76–As6": 1.86, "Si75–H76": 1.93, "As4–As6": 2.5}, "angles_deg": {"H76–Si75–As4": 62, "As6–As4–Si75": 84, "Si75–H76–As6": 122, "As4–As6–H76": 63}, "imaginary_wavenumber_per_cm": 455, "stiff_vibrations_per_cm": [2153, 2196, 2228], "bonded_neighbours_Å": {"As4": "Si75 2.47, As10 2.50, As6 2.50, As11 2.52", "As6": "H76 1.86, As12 2.49, As4 2.50, As14 2.72", "Si75": "H79 1.48, H78 1.48, H77 1.49, As4 2.47", "H76": "As6 1.86"}, "loewdin_charges_e": {"As4": 0.17, "As6": 0.18, "Si75": 0.52, "H76": -0.13, "mean of all atoms": 0.03}, "gap_eV": {"r²SCAN+rVV10": 1.06, "HSE06-D3(BJ)": 1.5}, "dipole_e_Å": -0.29}, {"state": "the path's end", "is": "a minimum", "energy_eV": 0.67, "lengths_Å": {"Si75–As4": 2.37, "H76–As6": 1.56, "Si75–H76": 3.47, "As4–As6": 2.51}, "stiff_vibrations_per_cm": [1928, 2225, 2252, 2254], "bonded_neighbours_Å": {"As4": "Si75 2.37, As10 2.48, As6 2.51, As11 2.51", "As6": "H76 1.56, As12 2.50, As4 2.51", "Si75": "H78 1.48, H79 1.48, H77 1.48, As4 2.37", "H76": "As6 1.56"}, "loewdin_charges_e": {"As4": 0.18, "As6": 0.18, "Si75": 0.52, "H76": -0.03, "mean of all atoms": 0.03}, "gap_eV": {"r²SCAN+rVV10": 0.88, "HSE06-D3(BJ)": 1.33}, "dipole_e_Å": -0.06, "other_bonds_since_the_reactants": "As6–As14 parted"}]}, "structures": {"about": "Positions in Å of the reacting groups and the atoms that hold them, with the vacuum along +z. The slab is periodic in its plane, so two bonded atoms may be printed a cell apart. The minima and saddles are r²SCAN+rVV10's.", "the path's start": "As4 6.18 6.22 16.72; As6 8.01 8.02 16.74; As10 7.17 4.41 15.30; As11 4.40 7.18 15.26; As12 9.81 7.06 15.29; As14 7.06 9.81 15.27; Si75 7.34 4.96 20.04; H76 8.27 5.66 19.12; H77 6.55 3.96 19.29; H78 8.12 4.29 21.10; H79 6.42 5.97 20.64", "the saddle": "As4 6.27 6.23 16.56; As6 8.14 7.83 16.94; As10 7.23 4.33 15.26; As11 4.33 7.21 15.28; As12 9.87 7.00 15.35; As14 7.12 9.79 15.35; Si75 6.66 5.62 18.92; H76 8.17 6.24 17.89; H77 5.31 5.04 19.17; H78 7.61 4.59 19.42; H79 6.73 6.92 19.63", "the path's end": "As4 6.19 6.04 16.44; As6 8.15 7.37 17.26; As10 7.26 4.18 15.19; As11 4.37 7.27 15.21; As12 9.84 6.92 15.47; As14 7.16 9.85 15.49; Si75 5.24 5.09 18.39; H76 8.55 6.00 17.91; H77 4.01 4.41 17.93; H78 6.24 4.15 18.93; H79 4.95 6.19 19.33"}, "notes_on_the_results": {"doubts": ["By the path's end, As6–As14 parted too. The equation doesn't show that, and the energies include it."]}, "run_times": ["relaxations with the learned potential PET-MAD and D3(BJ) (74 atoms): 26 s on 8 vCPUs (AMD EPYC).", "search for the step's paths with the learned potential PET-MAD and D3(BJ) (79 atoms): 813 s on 16 vCPUs (AMD EPYC).", "r²SCAN+rVV10 relaxation in our DFT code, with the learned potential PET-MAD choosing the steps, 11 runs (74 to 79 atoms): 61 to 254 s each on 16 vCPUs (AMD EPYC, AMD EPYC 9755, Intel Xeon, Intel Xeon 6975P-C).", "r²SCAN+rVV10 single point in our DFT code, with a search for lower electronic states, 14 runs (74 to 79 atoms): 113 to 516 s each on 16 vCPUs (AMD EPYC, AMD EPYC 9755, Intel Xeon).", "r²SCAN+rVV10 relaxation of a molecule in our DFT code, with the learned potential PET-MAD choosing the steps (5 atoms): 19 s on 8 vCPUs (AMD EPYC).", "r²SCAN+rVV10 single point of a molecule in our DFT code, with a search for lower electronic states (5 atoms): 20 s on 8 vCPUs (AMD EPYC).", "r²SCAN+rVV10 search for saddles and their ends in our DFT code, with the learned potential PET-MAD choosing the steps (79 atoms): 2,759 s on 16 vCPUs (AMD EPYC 9755).", "search for the lowest product with the learned potential PET-MAD and D3(BJ) (79 atoms): 147 s on 16 vCPUs (AMD EPYC).", "rev-vdW-DF2 single point in our DFT code, with a search for lower electronic states, 2 runs (74 to 79 atoms): 83 to 330 s each on 16 vCPUs (AMD EPYC, AMD EPYC 9755).", "RPBE single point in our DFT code, with a search for lower electronic states, 2 runs (74 to 79 atoms): 81 to 90 s each on 16 vCPUs (AMD EPYC).", "HSE06-D3(BJ) single point in our DFT code, with a search for lower electronic states (79 atoms): 43 s on one H100.", "ωB97M-V single point in our DFT code, with a search for lower electronic states (79 atoms): 60 s on one H100.", "rev-vdW-DF2 single point of a molecule in our DFT code, with a search for lower electronic states (5 atoms): 10 s on 8 vCPUs (AMD EPYC).", "RPBE single point of a molecule in our DFT code, with a search for lower electronic states (5 atoms): 6 s on 8 vCPUs (AMD EPYC).", "HSE06-D3(BJ) single point of a molecule in our DFT code, with a search for lower electronic states (5 atoms): 15 s on 8 vCPUs (AMD EPYC).", "HSE06-D3(BJ) single point in our DFT code, with a search for lower electronic states (74 atoms): 681 s on 16 vCPUs (AMD EPYC).", "rev-vdW-DF2 single points on 3 structures in our DFT code, with a search for lower electronic states (79 atoms): 711 s on 16 vCPUs (Intel Xeon).", "RPBE single points on 3 structures in our DFT code, with a search for lower electronic states (79 atoms): 504 s on 16 vCPUs (AMD EPYC).", "HSE06-D3(BJ) single points on 3 structures in our DFT code, with a search for lower electronic states (79 atoms): 5,870 s on 16 vCPUs (Intel Xeon).", "r²SCAN+rVV10 force constants by finite differences in our DFT code, 4 runs (74 to 79 atoms): 542 to 1,664 s each on 16 vCPUs (AMD EPYC, Intel Xeon).", "r²SCAN+rVV10 force constants by finite differences in our DFT code (5 atoms): 48 s on 8 vCPUs (AMD EPYC)."]}